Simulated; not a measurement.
{"formula": "VAl10", "space_group": "Fd-3m", "property": "relaxed structure and formation energy", "method": {"name": "r²SCAN", "program": "dft", "known_error": "On alloys and other crystals with few anions or none in our tests, it missed measured formation enthalpies by 0.05 eV per atom and volumes by 1.5% on average."}, "notes": ["A learned potential took the relaxation's first steps, and DFT finished it. No distortion of lower symmetry was looked for, except any that an order of spins or orbitals brings, so the crystal may be unstable against one.", "The hull is built from a list of measured and predicted phases of these elements, in the same method. Most of those were relaxed by a learned potential and then loosely by DFT, which in a few left the potential's cell as it was.", "In our tests the cohesive energies of 22 transition metals missed by 0.4 eV per atom on average, and a compound carries its elements' errors in proportion.", "The states at the Fermi level are averaged over about 0.1 eV.", "A label such as Al1 counts that element's sites, in the structure's order.", "The formation energy is relative to bcc V and fcc Al.", "Our list of phases has no other structure of this formula, so none was compared."], "values": {"formation_energy_eV_per_atom": -0.097, "energy_above_hull_meV_per_atom": 25, "cohesive_energy_eV_per_atom": 3.79, "band_gap_eV": 0.0, "states_at_fermi_level_per_eV_per_atom": 0.4, "unenhanced_sommerfeld_coefficient_mJ_per_K2_per_mol_of_atoms": 0.95, "density_g_per_cm3": 2.89, "volume_Å3_per_atom": 16.74, "magnetic_order": "none", "dimensions_of_bonding": 3, "is_polar": false, "nearest_neighbours_Å": {"V–Al": 2.54, "Al–Al": 2.65}, "neighbours": {"V": "12 Al (6 at 2.54 and 6 at 2.81 Å) [icosahedron]", "Al1": "12 Al at 3.05 Å", "Al2": "2 V at 2.54 Å and 10 Al (2 at 2.67, 4 at 2.82 and 4 at 2.83 Å)", "Al3": "10 Al at 2.65 to 3.05 Å and 1 V at 2.81 Å"}, "lowest_mixture_of_other_formulas": [{"formula": "Al", "share_of_atoms": 0.636}, {"formula": "VAl3", "space_group": "I4/mmm", "share_of_atoms": 0.364, "formation_energy_eV_per_atom": -0.336, "structure_is_from": "the Materials Project"}], "energy_above_that_mixture_meV_per_atom": 25}, "measured": ["Measured: Sommerfeld coefficient 1.73 mJ/(K²·mol of atoms) (linear term fitted together with an Einstein term, below 5 K, low-temperature heat capacity).", "Measured: Sommerfeld coefficient 1.73 mJ/(K²·mol of atoms) (linear term fitted below 5 K alongside an Einstein term, heat capacity).", "Measured: band gap 0 eV (a metal, no gap).", "Measured: density 2.79 g/cm³ (pycnometric)."], "structure": {"origin_choice": 2, "cell": {"a": 14.336}, "sites": [["V", "16c", 0, 0, 0], ["Al", "16d", 0.5, 0.5, 0.5], ["Al", "48f", 0.2648, 0.125, 0.125], ["Al", "96g", 0.0597, 0.0597, 0.8233]], "relaxed_in": "r²SCAN", "before_relaxation": {"source": "a calculated one from the Materials Project", "space_group": "Fd-3m", "origin_choice": 2, "cell": {"a": 14.325}, "sites": [["V", "16c", 0, 0, 0], ["Al", "16d", 0.5, 0.5, 0.5], ["Al", "48f", 0.2648, 0.125, 0.125], ["Al", "96g", 0.0599, 0.0599, 0.8232]]}}, "notes_on_the_results": {"notes": ["The relaxed crystal is itself among the listed phases, one from the Materials Project, and the Materials Project or the COD lists a sample in its space group.", "No lower state came from starting with parallel or opposed spins."]}, "run_times": {"relaxation_and_ground_state": ["The learned potential PET-OMat, first guess at the structure, which DFT may not use (44 atoms): 12 s on 4 vCPUs (AMD EPYC).", "r²SCAN single point, 6 runs: from 27 s (44 atoms, 4×4×4 k-mesh, light settings) to 12 min (88 atoms, 32 k-points, spin-polarised, light settings) on 4 vCPUs (Intel Xeon), summing to 21 min.", "r²SCAN relaxation (44 atoms, 4×4×4 k-mesh, 5 steps): 84 s on 16 vCPUs (AMD EPYC).", "r²SCAN relaxation (44 atoms, 5×5×5 k-mesh, 3 steps): 5 s on one H100 GPU.", "r²SCAN single point with band energies (44 atoms, 4×4×4 k-mesh, bands at 32 k-points): 4 s on one H100 GPU.", "Together these used 1.8 vCPU-hours and 10 s of an H100."]}}